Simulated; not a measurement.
{"formula": "U2PH2S", "space_group": "P-3m1", "property": "plasma frequency and Fermi velocity", "method": {"name": "r²SCAN", "program": "The DFT code and BoltzTraP2 26.3.1", "known_error": "In our tests on 28 metals, its plasma frequencies missed the measured ones by 13% in the median and were mostly too high, most of all in the magnets Fe and FeSn, at 1.7 and 2.6 times the measured."}, "notes": ["BoltzTraP2 interpolated the bands from 362 irreducible k-points. The sums over the Fermi surface are at 300 K, without spin–orbit coupling. The plasma frequency is Drude's, unscreened. All electrons are taken to have one mean free path λ, which isn't calculated. Correlations that make electrons heavier are left out.", "In reality an actinide's 5f bands are much changed by spin–orbit coupling and by correlation, which are left out, so these figures are only a rough guide wherever those bands reach the Fermi level.", "These are the figures of the magnetic order that is given, and can change much with that order.", "The remaining notes are on the crystal's structure and ground state.", "A partly filled 5f shell has several states in r²SCAN, and a calculation can end in one that is up to 0.1 eV per atom above the lowest, with another gap and another ranking of the magnetic orders. In our tests, r²SCAN's volumes for metals with moments on uranium ran from 4% too small to 7% too large.", "DFT can miss strong correlation in the 5f bands of uranium, so the real states at the Fermi level may be quite different.", "r²SCAN can give a metal moments that are too large, or that the real one lacks, and can choose the wrong order."], "caution": "The crystal's structure or ground state is in some doubt; see the notes after the results.", "structure": {"cell": {"a": 3.852, "c": 7.422}, "sites": [["U", "2d", "1/3", "2/3", 0.2473], ["P", "1a", 0, 0, 0], ["H", "2d", "1/3", "2/3", 0.7469], ["S", "1b", 0, 0, 0.5]], "relaxed_in": "r²SCAN", "starting_structure": "a calculated one from the Alexandria database"}, "values": {"plasma_frequency_eV": 0.84, "rms_fermi_velocity_1e5_m_per_s": 1.27, "resistivity_times_mean_free_path_1e-16_ohm_m2": 100, "lowest_plasma_frequency_eV": 0.33, "highest_plasma_frequency_eV": 1.0, "resistivity_times_mean_free_path_along_best_axis_1e-16_ohm_m2": 69.7, "resistivity_times_mean_free_path_along_worst_axis_1e-16_ohm_m2": 856}, "ground_state": {"method": "r²SCAN", "program": "dft", "energy_above_hull_meV_per_atom": 0, "magnetic_order": "antiferromagnetic"}, "notes_on_the_results": {"notes": ["The plasma frequency is 1.00 eV in the ab plane and 0.33 along c, with a root mean square of 0.84. On their own k-mesh, these sums have 0.26 states per eV and atom at the Fermi level.", "The resistivity times λ is 69.7 × 10⁻¹⁶ Ω m² in the ab plane and 856 along c, with a harmonic mean of 100.", "The remaining notes are on the crystal's structure and ground state.", "The ground state's moments on uranium are the spins alone, without the orbital moments that spin–orbit coupling brings. The real moments on uranium, and their order, may be quite different, and in many such metals they vanish."]}, "run_times": {"this_property": ["r²SCAN single point with band energies, 5 runs (12 atoms, 676 k-points, spin-polarised): from 20 s (bands at 320 k-points) to 64 s (bands at 362 k-points) on 16 vCPUs, summing to 3.2 min.", "BoltzTraP2, band interpolation and Boltzmann transport, 3 runs (12 atoms, 16 bands): from 3 s (147 irreducible k-points) to 7 s (362 irreducible k-points) on 4 vCPUs (AMD EPYC), summing to 15 s.", "Together these used 52 vCPU-minutes."]}}